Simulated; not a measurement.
{"formula": "AcHICl", "space_group": "R3m", "property": "relaxed structure and formation energy", "method": {"name": "r²SCAN+rVV10", "program": "our DFT code", "known_error": "On layered crystals in our tests, it missed measured formation enthalpies by 0.08 eV per atom and volumes by 1.9% on average."}, "notes": ["The values with spin–orbit coupling rest on a further run, with no atom moved. All the others leave it out. In our tests on six compounds, our DFT code and VASP differed by 0.01 eV per atom on average in the coupling's effect on the formation energy.", "The hull is built from a list of measured and predicted phases of these elements, in the same method. Most of those were relaxed by a learned potential and then loosely by DFT, which in a few left the potential's cell as it was.", "The formation energy leaves out zero-point energy, which matters with so much hydrogen.", "The formation energy is relative to fcc Ac, H₂ molecules, solid I₂ and Cl₂ molecules.", "Our list of phases has no other structure of this formula, so none was compared.", "Actinium has no stable isotope, so this crystal is radioactive.", "The gap of a halide in r²SCAN+rVV10 is typically 25 to 35% too narrow, by our tests.", "With spin–orbit coupling a gap in r²SCAN+rVV10 is usually too narrow, so it needn't be nearer the real one than the gap without."], "values": {"formation_energy_eV_per_atom": -1.859, "energy_above_hull_meV_per_atom": 13, "cohesive_energy_eV_per_atom": 4.09, "band_gap_eV": 4.32, "gap_is_direct": false, "least_direct_gap_eV": 4.4, "density_g_per_cm3": 5.7, "volume_Å3_per_atom": 28.45, "magnetic_order": "none", "formation_energy_with_spin_orbit_eV_per_atom": -1.849, "band_gap_with_spin_orbit_eV": 4.05, "least_direct_gap_with_spin_orbit_eV": 4.11, "dimensions_of_bonding": 2, "is_polar": true, "nearest_neighbours_Å": {"Ac–H": 2.49, "Ac–Cl": 3.02, "H–I": 3.35}, "neighbours": {"Ac": "3 H at 2.49 Å, 3 Cl at 3.02 Å and 3 I at 3.38 Å", "H": "3 Ac at 2.49 Å", "I": "3 H at 3.35 Å and 3 Ac at 3.38 Å", "Cl": "3 Ac at 3.02 Å"}, "lowest_mixture_of_other_formulas": [{"formula": "AcHI2", "space_group": "R3m", "share_of_atoms": 0.5, "formation_energy_eV_per_atom": -1.533, "structure_is_from": "Alexandria"}, {"formula": "AcCl3", "space_group": "P6_3/m", "share_of_atoms": 0.25, "formation_energy_eV_per_atom": -2.962, "structure_is_from": "the Materials Project"}, {"formula": "AcH2Cl", "space_group": "Pmmn", "share_of_atoms": 0.25, "formation_energy_eV_per_atom": -1.462, "structure_is_from": "Alexandria"}], "energy_above_that_mixture_meV_per_atom": 13}, "structure": {"cell": {"a": 4.313, "c": 21.191}, "sites": [["Ac", "3a", 0, 0, 0], ["H", "3a", 0, 0, 0.3353], ["I", "3a", 0, 0, 0.7746], ["Cl", "3a", 0, 0, 0.5859]], "relaxed_in": "r²SCAN+rVV10", "before_relaxation": {"source": "a calculated one from the Alexandria database", "space_group": "R3m", "cell": {"a": 4.328, "c": 23.088}, "sites": [["Ac", "3a", 0, 0, 0], ["H", "3a", 0, 0, 0.3353], ["I", "3a", 0, 0, 0.7654], ["Cl", "3a", 0, 0, 0.5918]]}}, "notes_on_the_results": {"notes": ["DFT reaches this structure both by itself and after a learned potential has taken the relaxation's first steps. No distortion of lower symmetry was looked for, except any that an order of spins or orbitals brings, so the crystal may be unstable against one.", "Through its 3 H, 3 I and 3 Cl, Ac shares faces with 6 Ac.", "The strongest bonds, judged by their lengths, form layers, and the shortest contact between those is I–Cl at 3.95 Å.", "No moments survive from a start with parallel spins.", "The band gap is indirect, from a point near k = (0, 0.11, 0.58) to the zone-boundary point k = (0, 0, 1.5). The least direct gap lies at a point near k = (0.03, 0.01, 1.5). Here k is in the reciprocal axes of the conventional cell."]}, "run_times": {"relaxation_and_ground_state": ["The learned potential PET-MAD, first guess at the structure, which DFT may not use (4 atoms): 12 s on 4 vCPUs (AMD EPYC).", "Our DFT code, r²SCAN+rVV10 single point, 3 runs (4 atoms): from 11 s (64 k-points) to 32 s (108 k-points, spin-polarised) on 4 vCPUs (AMD EPYC), summing to 73 s.", "Our DFT code, r²SCAN+rVV10 relaxation, 4 runs (4 atoms): from 21 s (392 k-points, 2 steps) to 79 s (108 k-points, 9 steps) on 4 vCPUs (AMD EPYC), summing to 3.1 min.", "Our DFT code, r²SCAN+rVV10 single point with band energies, 3 runs (4 atoms, 108 k-points): from 13 s (bands at 22 k-points) to 18 s (bands at 69 k-points) on 4 vCPUs (AMD EPYC), summing to 45 s.", "Our DFT code, r²SCAN+rVV10+SOC single point with band energies (4 atoms, 64 k-points, bands at 10 k-points): 29 s on 4 vCPUs (AMD EPYC).", "Our DFT code, r²SCAN+rVV10+SOC single point with band energies (4 atoms, 64 k-points, with a search for the band edges over many further k-points): 29 s on 16 vCPUs (AMD EPYC).", "Together these used 31 vCPU-minutes."]}}